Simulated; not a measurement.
{"material": "AlN with Zn on 12.5% of the cation sites and Hf on 12.5% of the cation sites, stress-free", "series": ["AlN with 6 X on cation sites and 6 Hf on cation sites, in a cell of 48 formula units, stress-free: the element X changes", "AlN with 6 Zn on cation sites and 6 X on cation sites, in a cell of 48 formula units, stress-free: the element X changes", "AlN with n Zn on cation sites and n Hf on cation sites, in a cell of 48 formula units, stress-free: the number n changes"], "method": "Plane-wave PAW DFT in our DFT code, with static nuclei, in a neutral periodic cell of 48 formula units, Al36Zn6Hf6N48. Structures were searched with the learned potential PET-MAD, which also proposed the steps, and relaxed on r²SCAN+rVV10's forces at the k-point (¼, ¼, ¼). Values in r²SCAN, PBEsol and LDA are each relaxed again in that functional, on its own lattice, and HSE06's are single points on the r²SCAN+rVV10 structures. Energies, gaps and charges are taken on four k-points that include Γ, after a search for lower electronic states, which also tries spin in the main method, and in the others if the gap is narrow. A gap is between the last filled and the first empty level there, a defect's included. The smooth cutoff is centred at 570 eV, or 510 eV in HSE06. The cell's size and c/a are free, and it keeps its hexagonal or cubic shape. The cations are in one fixed quasi-random arrangement. Coordinations are Hoppe's effective ones, with their weighted bond lengths. The layered structure is the wurtzite's own cell, relaxed with each column's mean buckling held at zero, so it needn't be a minimum. Rock salt and zinc blende have a quasi-random arrangement of their own. Two cells' levels are lined up by the mean electrostatic potential at their N atoms. There is no vibrational, surface or interface energy.", "known_errors": ["The checks against measurements give mean differences, for r²SCAN+rVV10 unless another method is named. Our marks were set beforehand. A value's is in brackets, and changes between compositions or stresses have to be within 50% of their size, with 80% going the right way.", "The lattice constant a, against AlScN and GaScN films: 0.8% off on 13 values (mark 1%); the changes are 31% off; 9 of 9 go the right way. This met our marks.", "The ratio c/a, against AlScN, AlBN, GaScN and ZnMgO films: 0.9% off on 20 values (mark 1.5%); the changes are 33% off; 12 of 12 go the right way. This met our marks.", "The HSE06 gap, against AlScN, AlBN, AlYN and ZnMgO films: 12% off on 13 values (mark 10%); the changes are 39% off; 7 of 8 go the right way. This missed our marks.", "The dopant's share past which rock salt is lower than wurtzite, against where it first appears in films: 33% off on 4 values (mark 25%). This missed our marks. It's 49% against 35 to 40% in AlScN, 37% against 58% in ZnMgO, and 19% against 30% in AlCrN.", "Other dopants weren't checked, nor the effects of vacancies or strain.", "VASP's r²SCAN+rVV10 differs by 1% on 7 energies (of 339 meV per formula unit on average).", "In undoped crystals, on 33 energies (of 350 meV per formula unit on average), the differences from the RPA are 3% for r²SCAN+rVV10, 5% for r²SCAN, 9% for PBEsol, 6% for LDA and 4% for HSE06.", "A doped cell's stress-free phases are searched twice, the second time harder. So a lower form may remain.", "Another quasi-random arrangement of the dopants changed 36 energies between phases by 5% on average, and 27 meV per formula unit at most."], "energy_over_the_wurtzite_phase_meV_per_formula_unit": {"layered hexagonal (held flat)": {"r²SCAN+rVV10": 164.7, "r²SCAN": 174.7, "PBEsol": 134.0, "LDA": 132.1, "HSE06": 162.4, "methods_agree_on_the_sign": "yes"}, "rock salt": {"r²SCAN+rVV10": 254.9, "r²SCAN": 300.2, "PBEsol": 178.8, "LDA": 168.9, "HSE06": 256.6, "methods_agree_on_the_sign": "yes"}, "zinc blende": {"r²SCAN+rVV10": 27.8, "r²SCAN": 27.8, "PBEsol": 24.0, "LDA": 24.1, "HSE06": 35.1, "methods_agree_on_the_sign": "yes"}}, "lowest_of_these": {"r²SCAN+rVV10": "wurtzite", "r²SCAN": "wurtzite", "PBEsol": "wurtzite", "LDA": "wurtzite", "HSE06": "wurtzite"}, "changes": {"from": "AlN, stress-free", "the layered hexagonal (held flat) phase's energy over the wurtzite phase's, in meV per formula unit": {"r²SCAN+rVV10": -52.7, "r²SCAN": -52.7, "PBEsol": -50.7, "LDA": -49.1, "HSE06": -53.5, "methods_agree_on_the_sign": "yes"}, "the rock salt phase's energy over the wurtzite phase's, in meV per formula unit": {"r²SCAN+rVV10": -46.0, "r²SCAN": -42.0, "PBEsol": -29.9, "LDA": -25.1, "HSE06": -33.8, "methods_agree_on_the_sign": "yes"}, "the zinc blende phase's energy over the wurtzite phase's, in meV per formula unit": {"r²SCAN+rVV10": -20.1, "r²SCAN": -20.5, "PBEsol": -20.5, "LDA": -21.0, "HSE06": -17.2, "methods_agree_on_the_sign": "yes"}, "the wurtzite phase's gap, in eV": {"r²SCAN+rVV10": -2.61, "r²SCAN": -2.59, "PBEsol": -2.19, "LDA": -2.54, "HSE06": -2.53, "methods_agree_on_the_sign": "yes"}, "the wurtzite phase's last filled and first empty levels, in eV": {"HSE06": [1.27, -1.27]}}, "phases": {"wurtzite": {"search": "PET-MAD relaxed 51 starts, of which 51 kept this phase, and r²SCAN+rVV10 refined 2.", "r²SCAN+rVV10": {"a_A": 3.192, "c_A": 5.017, "c_over_a": 1.572, "mean_u": 0.3876, "least_and_most_buckling_of_a_column_A": [0.31, 0.66], "volume_per_cation_site_A3": 22.14, "by_element": {"Al": {"coordination": 3.9, "bond_A": 1.896, "bader_charge_e": 2.5}, "Hf": {"coordination": 4.0, "bond_A": 2.041, "bader_charge_e": 2.33}, "Zn": {"coordination": 3.9, "bond_A": 2.031, "bader_charge_e": 1.09}, "N": {"coordination": 3.8, "bond_A": 1.922, "bader_charge_e": -2.3}}}, "r²SCAN": {"a_A": 3.197, "c_A": 5.029}, "PBEsol": {"a_A": 3.199, "c_A": 5.019}, "LDA": {"a_A": 3.173, "c_A": 4.974}, "gap_eV": {"r²SCAN+rVV10": 2.28, "r²SCAN": 2.31, "PBEsol": 1.92, "LDA": 1.88, "HSE06": 3.1}}, "layered hexagonal (held flat)": {"r²SCAN+rVV10": {"a_A": 3.362, "c_A": 4.293, "c_over_a": 1.277, "mean_u": 0.5, "least_and_most_buckling_of_a_column_A": [0.0, 0.0], "volume_per_cation_site_A3": 21.01, "by_element": {"Al": {"coordination": 4.4, "bond_A": 1.949, "bader_charge_e": 2.52}, "Hf": {"coordination": 4.7, "bond_A": 2.079, "bader_charge_e": 2.35}, "Zn": {"coordination": 4.6, "bond_A": 2.085, "bader_charge_e": 1.14}, "N": {"coordination": 4.4, "bond_A": 1.977, "bader_charge_e": -2.33}}}, "r²SCAN": {"a_A": 3.366, "c_A": 4.303}, "PBEsol": {"a_A": 3.371, "c_A": 4.29}, "LDA": {"a_A": 3.345, "c_A": 4.249}, "gap_eV": {"r²SCAN+rVV10": 1.61, "r²SCAN": 1.65, "PBEsol": 1.25, "LDA": 1.15, "HSE06": 2.47}, "last_filled_and_first_empty_levels'_shifts_from_the_wurtzite_phase_eV": {"HSE06": [0.92, 0.3]}}, "rock salt": {"search": "PET-MAD relaxed 51 starts, of which 51 kept this phase, and r²SCAN+rVV10 refined 2.", "r²SCAN+rVV10": {"a_A": 4.16, "volume_per_cation_site_A3": 18.0, "by_element": {"Al": {"coordination": 5.8, "bond_A": 2.045, "bader_charge_e": 2.53}, "Hf": {"coordination": 5.9, "bond_A": 2.141, "bader_charge_e": 2.41}, "Zn": {"coordination": 5.8, "bond_A": 2.151, "bader_charge_e": 1.19}, "N": {"coordination": 5.8, "bond_A": 2.067, "bader_charge_e": -2.35}}}, "r²SCAN": {"a_A": 4.167}, "PBEsol": {"a_A": 4.166}, "LDA": {"a_A": 4.131}, "gap_eV": {"r²SCAN+rVV10": 2.09, "r²SCAN": 2.13, "PBEsol": 1.64, "LDA": 1.56, "HSE06": 2.93}, "last_filled_and_first_empty_levels'_shifts_from_the_wurtzite_phase_eV": {"HSE06": [0.11, -0.06]}}, "zinc blende": {"search": "PET-MAD relaxed 51 starts, of which 51 kept this phase, and r²SCAN+rVV10 refined 2.", "r²SCAN+rVV10": {"a_A": 4.462, "volume_per_cation_site_A3": 22.21, "by_element": {"Al": {"coordination": 4.0, "bond_A": 1.898, "bader_charge_e": 2.49}, "Hf": {"coordination": 4.0, "bond_A": 2.032, "bader_charge_e": 2.29}, "Zn": {"coordination": 3.9, "bond_A": 2.034, "bader_charge_e": 1.06}, "N": {"coordination": 3.9, "bond_A": 1.924, "bader_charge_e": -2.29}}}, "r²SCAN": {"a_A": 4.469}, "PBEsol": {"a_A": 4.468}, "LDA": {"a_A": 4.431}, "gap_eV": {"r²SCAN+rVV10": 2.41, "r²SCAN": 2.44, "PBEsol": 2.0, "LDA": 2.0, "HSE06": 3.13}, "last_filled_and_first_empty_levels'_shifts_from_the_wurtzite_phase_eV": {"HSE06": [-0.29, -0.26]}}}, "r²SCAN+rVV10_structure_of_the_wurtzite_phase": {"cell_A": [[9.577, 0.0, 0.0], [0.0, 11.059, 0.0], [0.0, 0.0, 10.034]], "fractional_positions": {"Al": "0.9966 0.0054 0.9986; 0.1598 0.2488 0.0014; 0.0017 0.1617 0.2521; 0.1641 0.4092 0.2504; 0.9979 0.9999 0.5017; 0.1626 0.2459 0.5039; 0.0000 0.1677 0.7495; 0.1613 0.4121 0.7539; 0.9996 0.4982 0.9959; 0.0019 0.6727 0.2566; 0.1636 0.9263 0.2565; 0.9970 0.4998 0.5078; 0.1611 0.7581 0.5120; 0.9912 0.6640 0.7459; 0.1655 0.9272 0.7455; 0.3301 0.1666 0.2546; 0.5008 0.4046 0.2522; 0.5036 0.2432 0.5082; 0.3314 0.4929 0.0008; 0.5057 0.7561 0.9916; 0.5002 0.9296 0.2568; 0.5028 0.7588 0.5093; 0.5000 0.9187 0.7501; 0.8356 0.2435 0.9948; 0.6673 0.1584 0.2558; 0.6694 0.9971 0.5008; 0.8343 0.2447 0.5056; 0.6725 0.1610 0.7446; 0.8335 0.4138 0.7531; 0.6654 0.5023 0.9905; 0.8337 0.7540 0.9946; 0.8369 0.9239 0.2525; 0.6721 0.4985 0.5124; 0.8360 0.7541 0.5062; 0.6697 0.6693 0.7513; 0.8353 0.9187 0.7510", "Hf": "0.1602 0.7565 0.9754; 0.5016 0.2448 0.9864; 0.3295 0.6709 0.2324; 0.3331 0.4961 0.5000; 0.8363 0.4119 0.2438; 0.6696 0.6734 0.2474", "Zn": "0.3366 0.0002 0.0024; 0.3337 0.0024 0.5004; 0.3294 0.1616 0.7457; 0.5028 0.4139 0.7480; 0.3372 0.6692 0.7489; 0.6698 0.9925 0.0010", "N": "0.9999 0.0027 0.1903; 0.1601 0.2492 0.1929; 0.9974 0.1651 0.4405; 0.1511 0.4135 0.4382; 0.9969 0.0046 0.6895; 0.1527 0.2555 0.6885; 0.9986 0.1690 0.9406; 0.1633 0.4169 0.9458; 0.0113 0.5089 0.1889; 0.1523 0.7615 0.1872; 0.9996 0.6648 0.4465; 0.1512 0.9120 0.4411; 0.9974 0.4988 0.6958; 0.1527 0.7549 0.7050; 0.9839 0.6568 0.9361; 0.1557 0.9304 0.9339; 0.3309 0.0021 0.2093; 0.5043 0.2436 0.1971; 0.3325 0.1856 0.4402; 0.5175 0.4123 0.4409; 0.3339 0.9877 0.6954; 0.5125 0.2425 0.6931; 0.3182 0.1733 0.9496; 0.4994 0.4264 0.9528; 0.3334 0.4849 0.2010; 0.5024 0.7669 0.1857; 0.3316 0.6786 0.4429; 0.5137 0.9119 0.4403; 0.3199 0.4954 0.6961; 0.5116 0.7517 0.6934; 0.3427 0.6604 0.9775; 0.5005 0.9097 0.9345; 0.6698 0.9986 0.2044; 0.8333 0.2369 0.1884; 0.6707 0.1649 0.4444; 0.8343 0.4152 0.4474; 0.6714 0.9972 0.6893; 0.8352 0.2511 0.6926; 0.6826 0.1642 0.9313; 0.8327 0.4140 0.9514; 0.6565 0.4965 0.1858; 0.8463 0.7571 0.1887; 0.6691 0.6647 0.4497; 0.8355 0.9147 0.4422; 0.6806 0.5066 0.6973; 0.8330 0.7519 0.6928; 0.6697 0.6680 0.9483; 0.8483 0.9107 0.9377"}}, "run_times": ["one phase's search with PET-MAD, and its r²SCAN+rVV10 relaxations in our DFT code (96 atoms): 187 s on 4 vCPUs (AMD EPYC).", "one phase's search with PET-MAD, and its r²SCAN+rVV10 relaxations in our DFT code, 5 runs (96 atoms): 117 to 217 s each on 8 vCPUs (AMD EPYC).", "one route's r²SCAN+rVV10 relaxations and elastic bands in our DFT code, with starts and steps from PET-MAD (96 atoms): 755 s on 8 vCPUs (AMD EPYC).", "r²SCAN+rVV10 single points in our DFT code, with a search for lower electronic states and Bader charges (96 atoms): 380 s on 16 vCPUs (AMD EPYC).", "the phases, bands and saddle relaxed again in r²SCAN, in our DFT code, with steps from PET-MAD (96 atoms): 590 s on 8 vCPUs (AMD EPYC).", "r²SCAN single points in our DFT code, with a search for lower electronic states (96 atoms): 175 s on 16 vCPUs (AMD EPYC).", "the phases, bands and saddle relaxed again in PBEsol, in our DFT code, with steps from PET-MAD (96 atoms): 459 s on 8 vCPUs (AMD EPYC).", "PBEsol single points in our DFT code, with a search for lower electronic states (96 atoms): 73 s on 16 vCPUs (AMD EPYC).", "the phases, bands and saddle relaxed again in LDA, in our DFT code, with steps from PET-MAD (96 atoms): 435 s on 8 vCPUs (AMD EPYC).", "LDA single points in our DFT code, with a search for lower electronic states (96 atoms): 134 s on 16 vCPUs (Intel Xeon).", "HSE06 single points in our DFT code, with a search for lower electronic states (96 atoms): 48 s on one H200."]}